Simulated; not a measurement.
{"formula": "Cu2AlBS4", "space_group": "I-4", "property": "point defect", "of": {"defect": "Cu vacancy", "site": ["Cu", "2c", 0, 0.5, 0.25]}, "method": {"name": "HSE06 supercell at one k-point, with the atoms held where r²SCAN left them after a search in PBEsol, and corrected for its size", "program": "VASP 6.6.1, with our DFT code for the band gap and the permittivities, and pydefect 0.10.1 for the correction", "known_error": "This sort of defect wasn't checked systematically, but donors' levels deeper than 0.1 eV were 0.3 eV from measured ones on average, and anion vacancies' 0.5 eV."}, "notes": ["Charges from +1 to −1 were calculated, in a supercell of 48 atoms whose images lie 9.5 Å apart. There, at one mean-value k-point, away from Γ, VASP relaxed seven defect structures with PBEsol, and then, with r²SCAN, the best at each charge that the defect held. A relaxation stops, often at its first step in the second functional, once it is predicted to gain under 4 meV more in the first or 8 meV in the second, and that gain is counted. One that runs out of steps may have up to 50 meV left. The size correction (after Kumagai and Oba) uses a static permittivity of 8.5. Of two sites it is on the one that is lowest at a charge of −1, by 0.09 eV in PBEsol. Its other charges were started only there, and on another site its levels may differ.", "The remaining notes are on the crystal's structure and ground state.", "r²SCAN puts Cu's and Ag's filled d levels too high, so such a compound's gap is typically 0.6 to 1.1 eV too narrow, and can close."], "caution": "Some of these results are doubtful; see the notes after them.", "structure": {"cell": {"a": 5.122, "c": 9.85}, "sites": [["Cu", "2a", 0, 0, 0], ["Cu", "2c", 0, 0.5, 0.25], ["Al", "2b", 0, 0, 0.5], ["B", "2d", 0, 0.5, 0.75], ["S", "8g", 0.2192, 0.2794, 0.6362]], "relaxed_in": "r²SCAN", "starting_structure": "a calculated one, made by putting other elements into a structure from the Materials Project or the Crystallography Open Database and relaxing it with the learned potential PET-OMat"}, "values": {"host_band_gap_eV": 3.0, "stable_charges": [0, -1], "transition_levels": [{"charges": "0/-1", "above_valence_band_eV": 0.19, "below_conduction_band_eV": 2.81, "kind": "shallow acceptor"}]}, "ground_state": {"method": "r²SCAN", "program": "our DFT code", "energy_above_hull_meV_per_atom": 12, "magnetic_order": "none"}, "notes_on_the_results": {"notes": ["VASP then ran HSE06 on two of the defect's structures and on the perfect cell, with the atoms held. Those are the states that were stable in r²SCAN or might become so, and the hybrid hasn't tested any other charge. The valence-band top is the perfect cell's highest level, moved by r²SCAN's step from its k-point to the true top, and the gap of 3.0 eV is HSE06's by our DFT code.", "As the Fermi level rises through the gap, the defect's charge goes from 0 to −1. (0/−1) is shallow: no deeper state of its hole was found, and a hydrogen-like model with a calculated band mass of 1 free-electron masses binds it by roughly 0.19 eV. No positive state was found to be stable in the gap.", "Counting from the valence-band top, the study from r²SCAN's energies, in the same gap, has (0/−1) shallow, about 0.19 eV from the valence-band top by a hydrogen-like model.", "At a charge of −1, its 4 nearest S (at first 2.32 Å away) move by under 0.05 Å on average.", "In HSE06 some of the charge is in a band at a charge of 0, so that state is left out.", "These further numbers aren't settled. A state at a charge of 0 isn't counted, since some of the charge is in a band. If it is counted, then by HSE06's own states, at 0 and −1, (0/−1) lies 0.22 eV above the valence-band top. The energy of so spread a hole depends on the cell. At its one k-point, the perfect crystal's highest filled level lies 0.16 eV below the valence-band top, and the hole gains up to 0.17 eV by exchange with itself.", "A shallow level's depth isn't the hybrid's own, since the model takes its mass and permittivity from the study in r²SCAN. HSE06 often makes so wide a gap too narrow, by a few tenths of an eV or, in the widest, by over 2 eV, so levels may lie further from one edge or both than is given, and one just inside the true gap may be missed."]}, "run_times": {"this_property": ["Our DFT code, r²SCAN single point (8 atoms, 75 k-points): 6 s on 4 vCPUs (AMD EPYC).", "Our DFT code, HSE06 single point with band energies (8 atoms, 75 k-points, bands at 4 k-points): 32 s on 16 vCPUs (AMD EPYC).", "Our DFT code, r²SCAN single point with band energies (8 atoms, 128 k-points, bands at 4 k-points): 6 s on 4 vCPUs (AMD EPYC).", "Our DFT code, r²SCAN DFPT Γ-point phonons, permittivity and Born charges with their ground state (8 atoms, 128 k-points, further k-points of its own for the field's response): 17 s on 16 vCPUs (AMD EPYC).", "pydefect, finite-size charge corrections, 7 runs: 2 to 3 s each on 4 vCPUs (AMD EPYC), summing to 17 s.", "Its runs, timed or not, include those on the perfect crystal, and the semilocal search for the defect's structures."]}}